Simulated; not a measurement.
{"formula": "LiTl2YbCl6", "space_group": "P2_1/c", "property": "Bader charges", "method": {"name": "r²SCAN+rVV10, with Bader's analysis of the density", "program": "our DFT code", "known_error": "In our tests on over 100 crystals, our DFT code's and VASP's mean charges of an element differed by 0.01 e in the median, and by about 0.3 e at most, in perchlorates, where our DFT code's match a calculation with all the electrons."}, "notes": ["A Bader charge is not an oxidation state: in a salt it's usually smaller, and in an alloy it also counts how the atoms share the space.", "Our own script averages the atoms' charges, and gives any maximum of the density on a bond between two like atoms of a non-metal or metalloid to those atoms.", "The values leave out spin–orbit coupling.", "The remaining notes are on the crystal's structure and ground state.", "r²SCAN binds trivalent Yb too weakly, by about 0.6 eV for each Yb atom beyond its usual error, and divalent YbCl₂ by 0.4, in our tests against measurement. It also puts Yb's filled 4f levels too high, which narrows the gap of a compound of divalent Yb or closes it.", "Beside the open 4f shell of trivalent Ce, Eu or Yb, the gap in r²SCAN+rVV10 usually opens at the 4f levels, and was 4 to 8 times too narrow in our tests on five oxides.", "r²SCAN+rVV10 can choose the wrong magnetic order, or give one to a crystal that really has none."], "caution": "The crystal's structure or ground state is in some doubt; see the notes after the results.", "values": {"mean_charges_e": {"Li": 0.92, "Tl": 0.78, "Yb": 2.05, "Cl": -0.76}, "mean_basin_volumes_Å3": {"Li": 3.6, "Tl": 30.4, "Yb": 13.4, "Cl": 29.7}}, "structure": {"cell": {"a": 7.04, "b": 7.174, "c": 12.297, "beta": 124.34}, "sites": [["Li", "2a", 0, 0, 0], ["Tl", "4e", 0.2388, 0.0438, 0.7487], ["Yb", "2d", 0.5, 0, 0.5], ["Cl", "4e", 0.1775, 0.2123, 0.4709], ["Cl", "4e", 0.2625, 0.7071, 0.4722], ["Cl", "4e", 0.3033, 0.0039, 0.2479]], "relaxed_in": "r²SCAN+rVV10", "starting_structure": "a guess, made by putting other elements into another crystal's structure, and relaxing or resizing it with learned potentials"}, "ground_state": {"method": "r²SCAN+rVV10", "program": "our DFT code", "energy_above_hull_meV_per_atom": 0, "magnetic_order": "ferromagnetic", "kind_of_order_is_decided_in_this_method": false}, "notes_on_the_results": {"notes": ["The remaining notes are on the crystal's structure and ground state.", "The crystal's relaxation began in space group P-1 with 20 atoms in the primitive cell, and ended within 0.03 Å of the higher symmetry of space group P2_1/c.", "The magnetic order is undecided, since the lowest states are too close to rank with confidence. The spins lie 7.0 Å or more apart and hardly couple, so they would be paramagnetic at all but the lowest temperatures."]}, "run_times": {"this_property": ["Our DFT code, r²SCAN+rVV10 single point with Bader charges (20 atoms, 90 k-points, spin-polarised): 5.9 min on 16 vCPUs (AMD EPYC)."]}}